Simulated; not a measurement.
{"formula": "Y6Cu5Al", "space_group": "Cmmm", "property": "optical response and colour of a metal", "method": {"name": "r²SCAN", "program": "dft", "known_error": "In our tests on 21 metals, its reflectance near 633 nm missed the measured one by 4 percentage points in the median, but by 19 to 28 in copper, TiN and AuAl₂, and in an earlier test by 38 in VN."}, "notes": ["The spectrum is that of independent particles, without local fields or spin–orbit coupling. The free electrons' damping isn't calculated, but taken as 0.1 eV. The transitions between bands are smeared by 0.1 eV, and their lifetimes, which would smooth peaks and dips, are left out.", "A reflectance is a flat surface's at normal incidence, and the colour is that of its mirror reflection in daylight. They and ε are means over polarisations. The film is free-standing and has that mean ε, and the sunlight is AM1.5G. The sphere is far smaller than the wavelength, and a value for a range is a mean over photon energy. The dip is the lowest clear local minimum from 390 to 750 nm, and its place is only rough.", "r²SCAN puts the filled d bands of Cu too high, so any transitions from them begin too low, in a true metal by some tenths of an eV.", "The lowest plasmon is taken as the first energy at which ε₁ rises through zero with an ε₂ under 2, or under 5 if that zero is sharp. The strongest peak of energy loss can lie far higher. Over 8 eV ε₁ often grazes zero, so the plasmon can be many eV wide, and another zero could have counted. Its energy hasn't been tested against measurement."], "values": {"unscreened_plasma_energy_of_free_electrons_eV": 3.36, "least_unscreened_plasma_energy_over_polarisations_eV": 3.2, "polarisation_of_plasmon_and_onset": "none, as they are those of the mean ε", "lowest_plasmon_eV": 12.21, "interband_onset_eV": null, "reflectance_percent": {"450 nm": 38, "550 nm": 43, "633 nm": 46, "650 nm": 47}, "permittivity_at_633_nm": {"ε1": -1.7, "ε2": 10}, "dip_in_reflectance": {"wavelength_nm": 420, "reflectance_percent": 36}, "interband_ε2": {"0.5 eV": 73, "0.75 eV": 51, "1 eV": 32, "1.25 eV": 17, "1.5 eV": 12, "2 eV": 9.9, "3 eV": 8.5, "5 eV": 7.9}, "plasmonic_quality_−ε1/ε2_at_633_nm": 0.17, "colour_CIELAB": {"L*": 72, "a*": 0, "b*": 5, "C*": 5}, "sunlight_absorbed_by_an_opaque_piece_percent": 43, "daylight_through_a_10_nm_film_percent": 40, "width_of_hyperbolic_range_eV": 0.0, "absorption_of_a_small_sphere_in_water_um2_per_um3": {"400 to 700 nm": 24, "700 to 1350 nm": 8.0}, "mean_interband_ε2_from_800_to_2500_nm": 34}, "structure": {"cell": {"a": 4.904, "b": 14.818, "c": 7.038}, "sites": [["Y", "4k", 0, 0, 0.2395], ["Y", "8n", 0, 0.3301, 0.2478], ["Cu", "2b", 0.5, 0, 0], ["Cu", "4i", 0, 0.1678, 0], ["Cu", "4j", 0, 0.154, 0.5], ["Al", "2c", 0.5, 0, 0.5]], "relaxed_in": "r²SCAN", "starting_structure": "a calculated one from the Alexandria database"}, "ground_state": {"method": "r²SCAN", "program": "dft", "energy_above_hull_meV_per_atom": 34, "magnetic_order": "none"}, "notes_on_the_results": {"notes": ["The free electrons' plasma energy is 3.36 eV (3.4 along a, 3.2 along b and 3.5 along c). The mean ε₁ first rises through zero at 2.27 eV, but with an ε₂ of 10 that is too damped to count as a plasmon. The lowest zero that is sharp, or has little loss, is the plasmon at 12.21 eV.", "Up to 8 eV, the mean ε₂ of the transitions between bands has a local peak of 11 at 3.8 eV. It is already over 1 at 0.3 eV, the lowest energy that is looked at, so no onset is given. A clear window, in which it stays under 1 just above the plasmon, is looked for only where the plasmon lies under 5 eV.", "At 633 nm, depending on the polarisation, it reflects 45% along a, 48% along b and 44% along c, a contrast of 4 points.", "The absorption of a small sphere of it in water has no strong, clear peak between 0.5 and 5 eV, but rises to 68 μm² per μm³ by 5 eV. The sphere's plasmon needs ε₁ near −3.5 and a small ε₂.", "From 2.09 eV to 2.51 eV, ε₁ is negative for one polarisation and positive for another, and that is the widest of several such stretches. But to count as hyperbolic it has to be larger in size than ε₂ in both, and no such range is 0.05 eV wide. Within that stretch it comes nearest at 2.22 eV, where ε is −0.31 + 11i along a, −0.77 + 10i along b and 0.80 + 10i along c."]}, "run_times": {"this_property": ["r²SCAN single point with independent-particle optics (12 atoms, 216 k-points, 108-point k-mesh for the optics, 188 bands, k·p interpolation between the k-points): 79 s on 4 vCPUs (AMD EPYC)."]}}